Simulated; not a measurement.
{"formula": "ZrRh2", "space_group": "P6_3/mmc", "property": "Bader charges", "method": {"name": "r²SCAN, with Bader's analysis of the density", "program": "our DFT code", "known_error": "In our tests on over 100 crystals, our DFT code's and VASP's mean charges of an element differed by 0.01 e in the median, and by about 0.3 e at most, in perchlorates, where our DFT code's match a calculation with all the electrons."}, "notes": ["Sites are numbered by element in the order of the structure's list, and are given only where an element's atoms differ by 0.05 e or more.", "A Bader charge is not an oxidation state: in a salt it's usually smaller, and in an alloy it also counts how the atoms share the space.", "Our own script averages the atoms' charges, and gives any maximum of the density on a bond between two like atoms of a non-metal or metalloid to those atoms.", "Electrons between the atoms, as in an electride, count as an atom's unless the density has a maximum there."], "values": {"mean_charges_e": {"Zr": 1.71, "Rh": -0.86}, "charges_of_unlike_sites_e": {"Rh1": -0.71, "Rh2": -1.0}, "mean_basin_volumes_Å3": {"Zr": 12.2, "Rh": 18.0}}, "structure": {"cell": {"a": 4.485, "c": 5.525}, "sites": [["Zr", "2c", "1/3", "2/3", 0.25], ["Rh", "2a", 0, 0, 0], ["Rh", "2d", "1/3", "2/3", 0.75]], "relaxed_in": "r²SCAN", "starting_structure": "a calculated one from the Alexandria database"}, "ground_state": {"method": "r²SCAN", "program": "our DFT code", "energy_above_hull_meV_per_atom": 38, "magnetic_order": "none"}, "notes_on_the_results": {"notes": ["The remaining notes are on the crystal's structure and ground state.", "Another structure of this formula, one from OQMD in space group Pnma, lies 16 meV per atom below the crystal."]}, "run_times": {"this_property": ["Our DFT code, r²SCAN single point with Bader charges (6 atoms, 1,089 k-points): 12 s on 4 vCPUs (AMD EPYC)."]}}